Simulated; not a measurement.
{"formula": "Ba3As14", "space_group": "P2_1/c", "property": "point defect", "of": {"defect": "Te on As's site", "site": ["As", "4e", 0.3899, 0.5595, 0.8238]}, "method": {"name": "r²SCAN+rVV10 supercell at one k-point, searched from several starting structures in PBEsol, corrected for its size, and set against HSE06's band edges", "program": "VASP 6.6.1, with our DFT code for the band edges and the permittivity, and pydefect 0.10.1 for the correction"}, "notes": ["The remaining notes are on the crystal's structure and ground state.", "The gap in r²SCAN+rVV10 is typically 20 to 30% too narrow, by our tests."], "caution": "Some of these results are doubtful; see the notes after them.", "values": {"host_band_gap_eV": 1.76, "stable_charges": [1, 0, -1], "transition_levels": [{"charges": "+1/0", "above_valence_band_eV": 1.12, "below_conduction_band_eV": 0.64}, {"charges": "0/-1", "above_valence_band_eV": 1.3, "below_conduction_band_eV": 0.46}], "formation_energy_with_fermi_level_at_valence_band_top_eV": {"+1": 0.46, "0": 1.58, "-1": 2.88}, "formation_energy_with_fermi_level_in_mid_gap_eV": 1.34, "growth_for_these_energies": {"favours_the_defect": "most", "chemical_potentials_from_elements_at_0_K_eV": {"Te": -0.99, "As": 0.0}, "in_equilibrium_with": ["elemental As", "solid BaTe from the Materials Project"]}, "unpaired_electrons": {"+1": 0, "0": 1, "-1": 0}, "capture_of_a_carrier": {"charge_before": 0, "captures": "hole", "zero_phonon_line_eV": 1.12, "relaxation_energy_eV": 0.26, "mean_phonon_energy_meV": 17, "huang_rhys_factor": 15.5, "classical_barrier_to_nonradiative_capture_eV": 0.72, "emission_peak_if_radiative_eV": 0.86, "emission_width_at_300_K_eV": 0.28}}, "structure": {"cell": {"a": 6.866, "b": 13.671, "c": 12.18, "beta": 124.09}, "sites": [["Ba", "2a", 0, 0, 0], ["Ba", "4e", 0.1816, 0.1565, 0.3742], ["As", "4e", 0.0409, 0.1437, 0.639], ["As", "4e", 0.2587, 0.2213, 0.1322], ["As", "4e", 0.2932, 0.5031, 0.1855], ["As", "4e", 0.3155, 0.079, 0.8724], ["As", "4e", 0.3438, 0.7183, 0.7202], ["As", "4e", 0.3539, 0.686, 0.5265], ["As", "4e", 0.3899, 0.5595, 0.8238]], "relaxed_in": "r²SCAN+rVV10", "starting_structure": "a measured one from the Crystallography Open Database"}, "ground_state": {"method": "r²SCAN+rVV10", "program": "our DFT code", "energy_above_hull_meV_per_atom": 0, "magnetic_order": "none"}, "notes_on_the_results": {"notes": ["Charges from +1 to −1 were calculated, in a supercell of 68 atoms whose images lie 12.2 Å apart. There, at one mean-value k-point, away from Γ, VASP relaxed 14 defect structures with PBEsol, and then, with r²SCAN+rVV10, the best at each charge that the defect held. A relaxation stops, often at its first step in the second functional, once it is predicted to gain under 4 meV more in the first or 8 meV in the second, and that gain is counted. One that runs out of steps may have up to 50 meV left. The size correction (after Kumagai and Oba) uses a static permittivity of 13.7 to 18.0 by axis. Of three sites it is on the one that is lowest at a charge of +1, by 0.38 and 0.41 eV in PBEsol. Its other charges were started only there, and on another site its levels may differ. Of the seven sites that As has, only three were calculated.", "Aligned by the mean electrostatic potential, HSE06's valence-band top lies 0.18 eV below r²SCAN+rVV10's, and its conduction-band bottom 0.20 eV above r²SCAN+rVV10's, whose gap is 1.38 eV with the supercell's settings. Unless it is said below, a deep level stays put while those edges move, so its depth changes by that edge's shift.", "At a charge of +1, it has 2 As at 2.60 to 2.71 Å, where As had 2 As at 2.40 to 2.44 Å. At a charge of 0, with one unpaired electron and 49% of the atoms' spin on one Te and one As, it has 3 As at 2.69 to 3.28 Å, where As had 3 As at 2.40 to 3.43 Å, and lies 0.3 Å off the site. At a charge of −1, it has 3 As at 2.79 to 3.30 Å and 1 Ba at 3.39 Å, where As had 3 As at 2.40 to 3.43 Å and 1 Ba at 3.48 Å, and lies 0.5 Å off the site, and one As atom has moved 0.8 Å away from the defect's site.", "At a charge of 0 the defect can capture a hole from the valence-band top, which frees 1.12 eV. The atoms then move, by 3.7 amu^½ Å in mass-weighted distance, and give 0.26 eV to phonons, so the emission peaks at 0.86 eV. Of that relaxation, 0.05 eV is the correction for the cell's size, mostly for the ions' polarisation beyond it. The motion and its forces are only those within the cell. By the forces that set off that motion, the phonons' mean energy is 17 meV, and so the Huang–Rhys factor is 16. That makes the band 0.15 eV wide at half its height in the cold, and 0.28 eV at 300 K. The two states' parabolas cross 0.72 eV up, which is the classical barrier to capture without light. Any error in HSE06's gap passes into these energies. Stiff modes rule the phonons' mean energy, so the Huang–Rhys factor is a lower bound. In our tests in GaN, this method's emission peaks were 0.15 to 0.9 eV too low.", "The charge 0 is stable by only 0.09 eV, which is within this method's error, so it may not be stable at all. Only the nearest neighbours are listed, so longer bonds may be left out."], "on_the_method": {"known_error": "Twenty donors' levels were 0.15 eV from measured ones on average, but the seven deeper than 0.1 eV were 0.4 off and the worst 1.4; formation energies were 0.5 eV off for Schottky and Frenkel pairs, nearly all in halides, and a like calculation of neutral oxygen vacancies was 0.8 eV off."}}, "run_times": {"this_property": ["Our DFT code, r²SCAN single point (34 atoms, 12 k-points): 34 s on 4 vCPUs (AMD EPYC).", "Our DFT code, r²SCAN single point (34 atoms, 54 k-points): 30 s on 16 vCPUs (AMD EPYC).", "Our DFT code, r²SCAN single point with band energies, 3 runs (34 atoms, 12 k-points): from 56 s (bands at 49 k-points) to 66 s (bands at 55 k-points) on 16 vCPUs (AMD EPYC), summing to 3.1 min.", "Our DFT code, HSE06 single point with band energies (34 atoms, 6 k-points, bands at 6 k-points): 6.6 min on 32 vCPUs (AMD EPYC).", "Our DFT code, r²SCAN single point with band energies (34 atoms, 24 k-points, bands at 4 k-points): 23 s on 16 vCPUs (AMD EPYC).", "Our DFT code, r²SCAN DFPT Γ-point phonons, permittivity and Born charges with their ground state (34 atoms, 36 k-points, 60-point k-mesh for the density and further k-points of its own for the field's response): 13 min on 16 vCPUs (AMD EPYC).", "pydefect, finite-size charge corrections, 28 runs: 2 to 5 s each on 4 vCPUs (AMD EPYC), summing to 73 s.", "Its runs, timed or not, include those on the perfect crystal, and any on an element, but not those behind its hull of competing phases."]}}